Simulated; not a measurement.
{"formula": "Y5RhGa2", "space_group": "Pbam", "property": "electric field gradients and quadrupole couplings", "method": {"name": "r²SCAN", "program": "dft", "known_error": "In our tests on 74 crystals, 83 quadrupole couplings of various elements lay typically 10% from the measured ones, and within 25% four times in five, though small ones can be far off."}, "notes": ["The gradients are for atoms at rest. Vzz is the tensor's principal value of largest size. A coupling is the size of eQVzz/h, for the isotope's tabulated quadrupole moment Q (Stone, IAEA, INDC(NDS)-0833, 2021). A site's number counts its element's sites in the structure's order."], "caution": "Some of these results are doubtful; see the notes after them.", "structure": {"cell": {"a": 7.378, "b": 12.001, "c": 4.563}, "sites": [["Y", "2a", 0, 0, 0], ["Y", "4g", 0.1455, 0.2909, 0], ["Y", "4h", 0.1864, 0.5805, 0.5], ["Rh", "2c", 0, 0.5, 0], ["Ga", "4h", 0.0743, 0.8335, 0.5]], "relaxed_in": "r²SCAN", "starting_structure": "a guess, made by putting other elements into a known structure and scaling its cell"}, "values": {"sites": {"Y1": {"Vzz_1e21_V_per_m2": 7.92, "asymmetry": 0.59}, "Y2": {"Vzz_1e21_V_per_m2": -4.5, "asymmetry": 0.9}, "Y3": {"Vzz_1e21_V_per_m2": 4.86, "asymmetry": 0.31}, "Rh": {"Vzz_1e21_V_per_m2": -14.8, "asymmetry": 0.24}, "Ga": {"Vzz_1e21_V_per_m2": 5.94, "asymmetry": 0.04, "Vzz_axis": "at 54° to its shortest bond (to Y)", "isotope": "69Ga", "quadrupole_coupling_size_MHz": 24.5, "highest_NQR_line_MHz": 12.3}}}, "ground_state": {"method": "r²SCAN", "program": "dft", "energy_above_hull_meV_per_atom": 30, "magnetic_order": "none"}, "notes_on_the_results": {"notes": ["Among the atoms of Ga, Vzz lies along 2 different directions.", "By Löwdin's projections, Ga's p orbital along the axis of Vzz holds 0.85 electrons, and the two across it 0.95 each on average. These counts move charge from anions to cations, so they compare only between sites with like neighbours, and to about 0.03 electron. In our tests an imbalance of under 0.2 electron followed the gradient poorly.", "At Y1, Y2, Y3 and Rh, a coarser mesh of k-points may change the gradient by up to a quarter, or by 0.04 × 10²¹ V/m² where it is small.", "Where the asymmetry is near 1, Vzz's sign and axis say little."]}, "run_times": {"this_property": ["r²SCAN single point with electric field gradients, 2 runs (16 atoms): 14 s (210 k-points) and 34 s (504 k-points) on 16 vCPUs (Intel Xeon).", "r²SCAN single point (16 atoms, 210 k-points): 42 s on 16 vCPUs (Intel Xeon).", "Together these used 24 vCPU-minutes."]}}